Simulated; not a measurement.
{"material": "amorphous Hf₀.₅Zr₀.₅O₁.₇₁N₀.₁₉ on 4H-SiC", "family": "amorphous insulators on GaN and silicon carbide", "design": {"channel": "4H-SiC", "host": "Zr", "guest": "Hf", "share": 0.5, "nitrogen": 0.1}, "what": "one periodic stack of amorphous Hf₀.₅Zr₀.₅O₁.₇₁N₀.₁₉ and 4H-SiC(0001), with two interfaces", "formula": "Hf16Zr16C120H24N8O64Si120", "method": "Quenched from the melt with the learned potential PET-MAD, and partly relaxed in r²SCAN with the channel's inner planes held. The barriers use this stack's line-up, HSE06 edges for the channel, and dielectric-dependent PBE0 edges for the vibrating glass. The channel is two mirrored halves, whose backs are capped with hydrogen and face each other across a gap.", "check_against_measurements": {"summary": "Barriers for holes were compared with 18 photoemission values from three groups, mostly of simple oxides on GaN. A change of insulator within one group's values was 0.63 eV off, against 1.03 eV for predicting no change, but among the metal oxides alone it was hardly better than predicting no change. Barriers for electrons failed the same check (1.6 eV off, no better than no change), and oxynitrides, the interface's own dipole and the other properties are unchecked.", "properties": {"barrier for holes": {"bar": "missed, with an error in a change of 0.63 eV, where 0.5 was allowed and predicting no change gives 1.03", "least_change_taken_as_resolved": "0.65 eV"}}, "failed": {"barrier for electrons": "an error in a change of 1.63 eV, against a bar of 0.50 and 1.60 for predicting no change"}}, "known_limit": "Against 12 measured cases on GaN and SiC, ten of this method's conduction edges were within about 0.8 eV, as often high as low. MgO's was about 3 eV too low, and that of an oxide of Al and Ti 1.5 eV too high. So a change in the barrier for electrons between insulators was no better than predicting none.", "caveats": ["By our own rule, a cell is partly crystallised if its cations' strongest Bragg peak is over half a perfect crystal's. Glassy ones have 0.15 to 0.4 of it, and some lie between.", "The hybrid's gaps of these glasses can miss those of real films by about 2 eV either way. Silica's is 9.9 eV against a measured 8.9 (Afanas'ev and Stesmans, 2000), and MgO's barriers on GaN are 2.3 eV for holes and 0.1 for electrons, against a measured 1.2 and 2.8 (Supardan and colleagues, 2019)."], "against_photoemission": "This very pair wasn't compared. In the check's Al₂Hf₂O₇ on 4H-SiC, the insulator's conduction edge over the channel's valence edge is 0.24 eV below one group's measured value, and the barrier for holes is 1.01 eV above one group's measured value. In the check's HfO₂ on 4H-SiC, the insulator's conduction edge over the channel's valence edge is 0.23 eV above one group's measured value, and the barrier for holes is 0.57 eV above one group's measured value. Nitrogen moves the valence edge, and this design may miss by another amount.", "quench_ps": 13.8, "partly_crystallised": false, "strongest_bragg_peak_of_the_cations": 0.233, "barriers_ev": {"electrons": 0.14, "holes": 1.598}, "r2scan_gap_at_one_k_point_ev": 2.591, "largest_force_left_ev_angstrom": 0.099, "structure_from_learned_potential": {"lattice_angstrom": [[9.228, 5.328, 0.0], [-9.228, 5.328, 0.0], [0.0, 0.0, 43.805]], "sites_fractional": [["Si", 0.0045, 0.5058, 0.6245], ["Si", 0.1686, 0.8425, 0.6273], ["Si", 0.9976, 0.0063, 0.6286], ["Si", 0.165, 0.3362, 0.6253], ["Si", 0.3381, 0.6722, 0.6277], ["Si", 0.3334, 0.1717, 0.6248], ["Si", 0.4988, 0.502, 0.6261], ["Si", 0.6714, 0.8342, 0.6266], ["Si", 0.5005, 0.0044, 0.6264], ["Si", 0.6689, 0.3383, 0.6269], ["Si", 0.8343, 0.6661, 0.6247], ["Si", 0.8294, 0.1698, 0.6242], ["C", 0.1719, 0.6749, 0.6128], ["C", 0.3342, 0.0044, 0.6113], ["C", 0.1648, 0.1688, 0.6118], ["C", 0.3326, 0.5032, 0.6119], ["C", 0.5043, 0.8374, 0.6128], ["C", 0.5018, 0.3374, 0.6118], ["C", 0.6669, 0.6665, 0.6115], ["C", 0.8329, 0.0026, 0.6117], ["C", 0.6641, 0.1706, 0.6113], ["C", 0.8352, 0.5016, 0.6107], ["C", 0.9997, 0.8384, 0.6128], ["C", 0.0002, 0.3364, 0.6109], ["Si", 0.1681, 0.6687, 0.5688], ["Si", 0.3333, 0.0005, 0.5683], ["Si", 0.1657, 0.1665, 0.5684], ["Si", 0.3331, 0.5006, 0.5685], ["Si", 0.5009, 0.8341, 0.5689], ["Si", 0.5006, 0.3341, 0.5684], ["Si", 0.6665, 0.6665, 0.5682], ["Si", 0.8332, 0.9999, 0.5685], ["Si", 0.6657, 0.1673, 0.5682], ["Si", 0.8333, 0.5, 0.5679], ["Si", 0.0002, 0.8347, 0.5689], ["Si", 0.0002, 0.3338, 0.5679], ["C", 0.1667, 0.5, 0.5539], ["C", 0.3333, 0.8333, 0.5539], ["C", 0.1667, 1.0, 0.5539], ["C", 0.3333, 0.3333, 0.5539], ["C", 0.5, 0.6667, 0.5539], ["C", 0.5, 0.1667, 0.5539], ["C", 0.6667, 0.5, 0.5539], ["C", 0.8333, 0.8333, 0.5539], ["C", 0.6667, 1.0, 0.5539], ["C", 0.8333, 0.3333, 0.5539], ["C", 0.0, 0.6667, 0.5539], ["C", 0.0, 0.1667, 0.5539], ["Si", 0.1667, 0.5, 0.5106], ["Si", 0.3333, 0.8333, 0.5106], ["Si", 0.1667, 1.0, 0.5106], ["Si", 0.3333, 0.3333, 0.5106], ["Si", 0.5, 0.6667, 0.5106], ["Si", 0.5, 0.1667, 0.5106], ["Si", 0.6667, 0.5, 0.5106], ["Si", 0.8333, 0.8333, 0.5106], ["Si", 0.6667, 1.0, 0.5106], ["Si", 0.8333, 0.3333, 0.5106], ["Si", 0.0, 0.6667, 0.5106], ["Si", 0.0, 0.1667, 0.5106], ["C", 0.1667, 0.6667, 0.4962], ["C", 0.3333, 0.0, 0.4962], ["C", 0.1667, 0.1667, 0.4962], ["C", 0.3333, 0.5, 0.4962], ["C", 0.5, 0.8333, 0.4962], ["C", 0.5, 0.3333, 0.4962], ["C", 0.6667, 0.6667, 0.4962], ["C", 0.8333, 0.0, 0.4962], ["C", 0.6667, 0.1667, 0.4962], ["C", 0.8333, 0.5, 0.4962], ["C", 0.0, 0.8333, 0.4962], ["C", 0.0, 0.3333, 0.4962], ["Si", 0.1667, 0.6667, 0.4531], ["Si", 0.3333, 0.0, 0.4531], ["Si", 0.1667, 0.1667, 0.4531], ["Si", 0.3333, 0.5, 0.4531], ["Si", 0.5, 0.8333, 0.4531], ["Si", 0.5, 0.3333, 0.4531], ["Si", 0.6667, 0.6667, 0.4531], ["Si", 0.8333, 0.0, 0.4531], ["Si", 0.6667, 0.1667, 0.4531], ["Si", 0.8333, 0.5, 0.4531], ["Si", 0.0, 0.8333, 0.4531], ["Si", 0.0, 0.3333, 0.4531], ["C", 1.0, 0.5, 0.4389], ["C", 0.1667, 0.8333, 0.4389], ["C", 0.0, 0.0, 0.4389], ["C", 0.1667, 0.3333, 0.4389], ["C", 0.3333, 0.6667, 0.4389], ["C", 0.3333, 0.1667, 0.4389], ["C", 0.5, 0.5, 0.4389], ["C", 0.6667, 0.8333, 0.4389], ["C", 0.5, 1.0, 0.4389], ["C", 0.6667, 0.3333, 0.4389], ["C", 0.8333, 0.6667, 0.4389], ["C", 0.8333, 0.1667, 0.4389], ["Si", 1.0, 0.5, 0.3957], ["Si", 0.1667, 0.8333, 0.3957], ["Si", 0.0, 0.0, 0.3957], ["Si", 0.1667, 0.3333, 0.3957], ["Si", 0.3333, 0.6667, 0.3957], ["Si", 0.3333, 0.1667, 0.3957], ["Si", 0.5, 0.5, 0.3957], ["Si", 0.6667, 0.8333, 0.3957], ["Si", 0.5, 1.0, 0.3957], ["Si", 0.6667, 0.3333, 0.3957], ["Si", 0.8333, 0.6667, 0.3957], ["Si", 0.8333, 0.1667, 0.3957], ["C", 0.1667, 0.6667, 0.3813], ["C", 0.3333, 0.0, 0.3813], ["C", 0.1667, 0.1667, 0.3813], ["C", 0.3333, 0.5, 0.3813], ["C", 0.5, 0.8333, 0.3813], ["C", 0.5, 0.3333, 0.3813], ["C", 0.6667, 0.6667, 0.3813], ["C", 0.8333, 0.0, 0.3813], ["C", 0.6667, 0.1667, 0.3813], ["C", 0.8333, 0.5, 0.3813], ["C", 0.0, 0.8333, 0.3813], ["C", 0.0, 0.3333, 0.3813], ["H", 0.1667, 0.6667, 0.3569], ["H", 0.3333, 0.0, 0.3569], ["H", 0.1667, 0.1667, 0.3569], ["H", 0.3333, 0.5, 0.3569], ["H", 0.5, 0.8333, 0.3569], ["H", 0.5, 0.3333, 0.3569], ["H", 0.6667, 0.6667, 0.3569], ["H", 0.8333, 0.0, 0.3569], ["H", 0.6667, 0.1667, 0.3569], ["H", 0.8333, 0.5, 0.3569], ["H", 0.0, 0.8333, 0.3569], ["H", 0.0, 0.3333, 0.3569], ["Si", 0.0033, 0.4973, 0.0017], ["Si", 0.1672, 0.833, 0.0006], ["Si", 0.0006, 0.9969, 0.0005], ["Si", 0.1674, 0.3322, 0.0004], ["Si", 0.3353, 0.6637, 0.9993], ["Si", 0.3345, 0.1644, 0.9996], ["Si", 0.4992, 0.495, 0.9982], ["Si", 0.6677, 0.8307, 0.0002], ["Si", 0.4991, 0.9973, 0.0007], ["Si", 0.6653, 0.3322, 0.9986], ["Si", 0.8302, 0.6621, 0.0001], ["Si", 0.8312, 0.163, 0.0012], ["C", 0.1694, 0.6669, 0.0144], ["C", 0.333, 0.9982, 0.0145], ["C", 0.1668, 0.1646, 0.0138], ["C", 0.3341, 0.497, 0.0139], ["C", 0.5011, 0.8309, 0.0141], ["C", 0.4994, 0.3308, 0.014], ["C", 0.6644, 0.6629, 0.0139], ["C", 0.8343, 0.9975, 0.0146], ["C", 0.6661, 0.1661, 0.014], ["C", 0.8339, 0.4972, 0.014], ["C", 0.9986, 0.8303, 0.0144], ["C", 0.9998, 0.3294, 0.0148], ["Si", 0.1675, 0.6671, 0.0575], ["Si", 0.3333, 0.9998, 0.0576], ["Si", 0.1669, 0.1665, 0.0573], ["Si", 0.3338, 0.4995, 0.0572], ["Si", 0.5001, 0.8326, 0.0573], ["Si", 0.4999, 0.333, 0.0571], ["Si", 0.6658, 0.6657, 0.0572], ["Si", 0.8335, 0.9994, 0.0577], ["Si", 0.6665, 0.167, 0.0573], ["Si", 0.8331, 0.4994, 0.0573], ["Si", 0.9996, 0.8328, 0.0575], ["Si", 1.0, 0.3326, 0.0578], ["C", 0.1667, 0.5, 0.0717], ["C", 0.3333, 0.8333, 0.0717], ["C", 0.1667, 1.0, 0.0717], ["C", 0.3333, 0.3333, 0.0717], ["C", 0.5, 0.6667, 0.0717], ["C", 0.5, 0.1667, 0.0717], ["C", 0.6667, 0.5, 0.0717], ["C", 0.8333, 0.8333, 0.0717], ["C", 0.6667, 1.0, 0.0717], ["C", 0.8333, 0.3333, 0.0717], ["C", 0.0, 0.6667, 0.0717], ["C", 0.0, 0.1667, 0.0717], ["Si", 0.1667, 0.5, 0.115], ["Si", 0.3333, 0.8333, 0.115], ["Si", 0.1667, 1.0, 0.115], ["Si", 0.3333, 0.3333, 0.115], ["Si", 0.5, 0.6667, 0.115], ["Si", 0.5, 0.1667, 0.115], ["Si", 0.6667, 0.5, 0.115], ["Si", 0.8333, 0.8333, 0.115], ["Si", 0.6667, 1.0, 0.115], ["Si", 0.8333, 0.3333, 0.115], ["Si", 0.0, 0.6667, 0.115], ["Si", 0.0, 0.1667, 0.115], ["C", 0.1667, 0.6667, 0.1294], ["C", 0.3333, 0.0, 0.1294], ["C", 0.1667, 0.1667, 0.1294], ["C", 0.3333, 0.5, 0.1294], ["C", 0.5, 0.8333, 0.1294], ["C", 0.5, 0.3333, 0.1294], ["C", 0.6667, 0.6667, 0.1294], ["C", 0.8333, 0.0, 0.1294], ["C", 0.6667, 0.1667, 0.1294], ["C", 0.8333, 0.5, 0.1294], ["C", 0.0, 0.8333, 0.1294], ["C", 0.0, 0.3333, 0.1294], ["Si", 0.1667, 0.6667, 0.1724], ["Si", 0.3333, 0.0, 0.1724], ["Si", 0.1667, 0.1667, 0.1724], ["Si", 0.3333, 0.5, 0.1724], ["Si", 0.5, 0.8333, 0.1724], ["Si", 0.5, 0.3333, 0.1724], ["Si", 0.6667, 0.6667, 0.1724], ["Si", 0.8333, 0.0, 0.1724], ["Si", 0.6667, 0.1667, 0.1724], ["Si", 0.8333, 0.5, 0.1724], ["Si", 0.0, 0.8333, 0.1724], ["Si", 0.0, 0.3333, 0.1724], ["C", 1.0, 0.5, 0.1867], ["C", 0.1667, 0.8333, 0.1867], ["C", 0.0, 0.0, 0.1867], ["C", 0.1667, 0.3333, 0.1867], ["C", 0.3333, 0.6667, 0.1867], ["C", 0.3333, 0.1667, 0.1867], ["C", 0.5, 0.5, 0.1867], ["C", 0.6667, 0.8333, 0.1867], ["C", 0.5, 1.0, 0.1867], ["C", 0.6667, 0.3333, 0.1867], ["C", 0.8333, 0.6667, 0.1867], ["C", 0.8333, 0.1667, 0.1867], ["Si", 1.0, 0.5, 0.2299], ["Si", 0.1667, 0.8333, 0.2299], ["Si", 0.0, 0.0, 0.2299], ["Si", 0.1667, 0.3333, 0.2299], ["Si", 0.3333, 0.6667, 0.2299], ["Si", 0.3333, 0.1667, 0.2299], ["Si", 0.5, 0.5, 0.2299], ["Si", 0.6667, 0.8333, 0.2299], ["Si", 0.5, 1.0, 0.2299], ["Si", 0.6667, 0.3333, 0.2299], ["Si", 0.8333, 0.6667, 0.2299], ["Si", 0.8333, 0.1667, 0.2299], ["C", 0.1667, 0.6667, 0.2443], ["C", 0.3333, 0.0, 0.2443], ["C", 0.1667, 0.1667, 0.2443], ["C", 0.3333, 0.5, 0.2443], ["C", 0.5, 0.8333, 0.2443], ["C", 0.5, 0.3333, 0.2443], ["C", 0.6667, 0.6667, 0.2443], ["C", 0.8333, 0.0, 0.2443], ["C", 0.6667, 0.1667, 0.2443], ["C", 0.8333, 0.5, 0.2443], ["C", 0.0, 0.8333, 0.2443], ["C", 0.0, 0.3333, 0.2443], ["H", 0.1667, 0.6667, 0.2687], ["H", 0.3333, 0.0, 0.2687], ["H", 0.1667, 0.1667, 0.2687], ["H", 0.3333, 0.5, 0.2687], ["H", 0.5, 0.8333, 0.2687], ["H", 0.5, 0.3333, 0.2687], ["H", 0.6667, 0.6667, 0.2687], ["H", 0.8333, 0.0, 0.2687], ["H", 0.6667, 0.1667, 0.2687], ["H", 0.8333, 0.5, 0.2687], ["H", 0.0, 0.8333, 0.2687], ["H", 0.0, 0.3333, 0.2687], ["O", 0.0025, 0.9968, 0.9618], ["O", 0.1369, 0.1439, 0.9065], ["Hf", 0.9928, 0.1704, 0.935], ["O", 0.8633, 0.0822, 0.732], ["O", 0.3024, 0.3019, 0.8429], ["O", 0.5292, 0.8579, 0.8989], ["Zr", 0.7142, 0.8727, 0.758], ["O", 0.4273, 0.1187, 0.8441], ["Zr", 0.6331, 0.4647, 0.929], ["O", 0.4315, 0.1025, 0.7835], ["O", 0.669, 0.0401, 0.7762], ["O", 0.3217, 0.8379, 0.8474], ["O", 0.105, 0.8978, 0.844], ["Zr", 0.3464, 0.02, 0.6904], ["O", 0.9748, 0.089, 0.842], ["O", 0.0241, 0.9359, 0.7297], ["O", 0.3598, 0.6777, 0.665], ["O", 0.6828, 0.156, 0.9038], ["N", 0.2748, 0.8811, 0.728], ["O", 0.7767, 0.4788, 0.827], ["O", 0.3343, 0.6497, 0.9624], ["O", 0.988, 0.6296, 0.7834], ["O", 0.6606, 0.3422, 0.9615], ["Zr", 0.023, 0.4914, 0.8131], ["Hf", 0.624, 0.7664, 0.8679], ["O", 0.3591, 0.2018, 0.7189], ["O", 0.2599, 0.2556, 0.7754], ["N", 0.6224, 0.9337, 0.8409], ["O", 0.5037, 0.4862, 0.9609], ["O", 0.666, 0.6683, 0.9079], ["Zr", 0.2089, 0.0143, 0.9293], ["O", 0.9029, 0.0278, 0.7869], ["O", 0.7932, 0.7541, 0.7859], ["Hf", 0.8606, 0.354, 0.8825], ["O", 0.1142, 0.955, 0.7856], ["O", 0.5028, 0.9938, 0.9637], ["O", 0.4844, 0.6212, 0.8396], ["O", 0.8253, 0.1779, 0.661], ["Hf", 0.9642, 0.1809, 0.6902], ["O", 0.1576, 0.3282, 0.6637], ["O", 0.1775, 0.8701, 0.6647], ["O", 0.5686, 0.3758, 0.8862], ["N", 0.982, 0.0145, 0.6684], ["Zr", 0.4047, 0.737, 0.8163], ["Zr", 0.8186, 0.1344, 0.8194], ["Zr", 0.0859, 0.795, 0.7496], ["Zr", 0.531, 0.0229, 0.8686], ["O", 0.0154, 0.8199, 0.9112], ["O", 0.297, 0.8254, 0.7888], ["O", 0.5461, 0.8563, 0.7246], ["O", 0.1572, 0.8356, 0.9627], ["O", 0.1569, 0.3308, 0.9622], ["Hf", 0.3446, 0.4174, 0.8062], ["O", 0.6843, 0.3563, 0.6644], ["N", 0.8267, 0.6604, 0.9607], ["N", 0.8914, 0.3061, 0.789], ["O", 0.0089, 0.5124, 0.6619], ["Hf", 0.2802, 0.9725, 0.8145], ["O", 0.8386, 0.6563, 0.6628], ["O", 0.9776, 0.32, 0.8477], ["O", 0.0202, 0.5756, 0.858], ["O", 0.2897, 0.4626, 0.8933], ["O", 0.8026, 0.7857, 0.852], ["Hf", 0.7589, 0.5492, 0.7868], ["O", 0.898, 0.3413, 0.7135], ["Hf", 0.323, 0.3399, 0.6926], ["O", 0.6818, 0.8423, 0.9623], ["O", 0.5602, 0.1341, 0.7325], ["Hf", 0.0717, 0.1114, 0.7549], ["Hf", 0.9932, 0.6415, 0.9393], ["O", 0.4197, 0.5111, 0.7195], ["Zr", 0.2133, 0.5121, 0.9285], ["N", 0.0103, 0.3278, 0.9075], ["Hf", 0.9409, 0.9056, 0.8208], ["Zr", 0.143, 0.7735, 0.8752], ["Zr", 0.4798, 0.2679, 0.7573], ["Hf", 0.8591, 0.4815, 0.6899], ["O", 0.0206, 0.5012, 0.9643], ["O", 0.7072, 0.3955, 0.7528], ["O", 0.936, 0.6655, 0.7173], ["Zr", 0.6388, 0.9917, 0.9335], ["O", 0.3157, 0.9691, 0.8997], ["O", 0.8271, 0.9921, 0.9138], ["O", 0.8395, 0.4948, 0.9111], ["O", 0.828, 0.1507, 0.9634], ["O", 0.6999, 0.2254, 0.8486], ["Hf", 0.7752, 0.23, 0.7494], ["Zr", 0.1372, 0.2795, 0.8705], ["O", 0.4855, 0.4994, 0.6638], ["O", 0.7197, 0.7565, 0.7211], ["Zr", 0.5695, 0.3367, 0.8422], ["O", 0.4908, 0.0097, 0.6639], ["N", 0.2301, 0.53, 0.809], ["Zr", 0.5126, 0.6949, 0.6946], ["O", 0.3342, 0.1817, 0.6626], ["O", 0.1377, 0.2553, 0.7202], ["O", 0.3256, 0.1507, 0.9623], ["Hf", 0.8849, 0.8204, 0.6922], ["O", 0.1591, 0.6585, 0.9121], ["Hf", 0.4546, 0.9335, 0.754], ["O", 0.5159, 0.7648, 0.7786], ["O", 0.6834, 0.8147, 0.6642], ["N", 0.5364, 0.4198, 0.7971], ["Hf", 0.8264, 0.8159, 0.932]]}, "structure_after_r2scan": {"lattice_angstrom": [[9.228, 5.328, 0.0], [-9.228, 5.328, 0.0], [0.0, 0.0, 43.805]], "sites_fractional": [["Si", 0.0037, 0.5046, 0.6243], ["Si", 0.1679, 0.8413, 0.627], ["Si", 0.9966, 0.0048, 0.6282], ["Si", 0.1646, 0.3351, 0.625], ["Si", 0.3376, 0.671, 0.6274], ["Si", 0.3333, 0.1709, 0.6245], ["Si", 0.4981, 0.5008, 0.6257], ["Si", 0.6703, 0.8332, 0.6261], ["Si", 0.5001, 0.0037, 0.626], ["Si", 0.6691, 0.3378, 0.6265], ["Si", 0.8337, 0.6653, 0.6246], ["Si", 0.8293, 0.1688, 0.6239], ["C", 0.1711, 0.6736, 0.6127], ["C", 0.3337, 0.0036, 0.6111], ["C", 0.1648, 0.1681, 0.6117], ["C", 0.332, 0.5022, 0.6117], ["C", 0.5033, 0.8367, 0.6125], ["C", 0.5017, 0.3365, 0.6116], ["C", 0.6665, 0.6656, 0.6113], ["C", 0.8322, 0.0017, 0.6113], ["C", 0.6641, 0.1698, 0.6112], ["C", 0.8352, 0.5013, 0.6106], ["C", 0.9991, 0.8371, 0.6126], ["C", 1.0, 0.3358, 0.6108], ["Si", 0.1681, 0.6685, 0.5688], ["Si", 0.3333, 0.0004, 0.5682], ["Si", 0.1656, 0.1662, 0.5684], ["Si", 0.3328, 0.5004, 0.5684], ["Si", 0.5008, 0.834, 0.5688], ["Si", 0.5007, 0.3339, 0.5683], ["Si", 0.6664, 0.6662, 0.5682], ["Si", 0.8331, 0.9997, 0.5684], ["Si", 0.6656, 0.1671, 0.5682], ["Si", 0.8333, 0.4998, 0.5679], ["Si", 0.0, 0.8345, 0.5688], ["Si", 0.0003, 0.3338, 0.5679], ["C", 0.1667, 0.5, 0.5539], ["C", 0.3333, 0.8333, 0.5539], ["C", 0.1667, 1.0, 0.5539], ["C", 0.3333, 0.3333, 0.5539], ["C", 0.5, 0.6667, 0.5539], ["C", 0.5, 0.1667, 0.5539], ["C", 0.6667, 0.5, 0.5539], ["C", 0.8333, 0.8333, 0.5539], ["C", 0.6667, 1.0, 0.5539], ["C", 0.8333, 0.3333, 0.5539], ["C", 0.0, 0.6667, 0.5539], ["C", 0.0, 0.1667, 0.5539], ["Si", 0.1667, 0.5, 0.5106], ["Si", 0.3333, 0.8333, 0.5106], ["Si", 0.1667, 1.0, 0.5106], ["Si", 0.3333, 0.3333, 0.5106], ["Si", 0.5, 0.6667, 0.5106], ["Si", 0.5, 0.1667, 0.5106], ["Si", 0.6667, 0.5, 0.5106], ["Si", 0.8333, 0.8333, 0.5106], ["Si", 0.6667, 1.0, 0.5106], ["Si", 0.8333, 0.3333, 0.5106], ["Si", 0.0, 0.6667, 0.5106], ["Si", 0.0, 0.1667, 0.5106], ["C", 0.1667, 0.6667, 0.4962], ["C", 0.3333, 0.0, 0.4962], ["C", 0.1667, 0.1667, 0.4962], ["C", 0.3333, 0.5, 0.4962], ["C", 0.5, 0.8333, 0.4962], ["C", 0.5, 0.3333, 0.4962], ["C", 0.6667, 0.6667, 0.4962], ["C", 0.8333, 0.0, 0.4962], ["C", 0.6667, 0.1667, 0.4962], ["C", 0.8333, 0.5, 0.4962], ["C", 0.0, 0.8333, 0.4962], ["C", 0.0, 0.3333, 0.4962], ["Si", 0.1667, 0.6667, 0.4531], ["Si", 0.3333, 0.0, 0.4531], ["Si", 0.1667, 0.1667, 0.4531], ["Si", 0.3333, 0.5, 0.4531], ["Si", 0.5, 0.8333, 0.4531], ["Si", 0.5, 0.3333, 0.4531], ["Si", 0.6667, 0.6667, 0.4531], ["Si", 0.8333, 0.0, 0.4531], ["Si", 0.6667, 0.1667, 0.4531], ["Si", 0.8333, 0.5, 0.4531], ["Si", 0.0, 0.8333, 0.4531], ["Si", 0.0, 0.3333, 0.4531], ["C", 1.0, 0.5, 0.4389], ["C", 0.1667, 0.8333, 0.4389], ["C", 0.0, 0.0, 0.4389], ["C", 0.1667, 0.3333, 0.4389], ["C", 0.3333, 0.6667, 0.4389], ["C", 0.3333, 0.1667, 0.4389], ["C", 0.5, 0.5, 0.4389], ["C", 0.6667, 0.8333, 0.4389], ["C", 0.5, 1.0, 0.4389], ["C", 0.6667, 0.3333, 0.4389], ["C", 0.8333, 0.6667, 0.4389], ["C", 0.8333, 0.1667, 0.4389], ["Si", 1.0, 0.5, 0.3957], ["Si", 0.1667, 0.8333, 0.3957], ["Si", 0.0, 0.0, 0.3957], ["Si", 0.1667, 0.3333, 0.3957], ["Si", 0.3333, 0.6667, 0.3957], ["Si", 0.3333, 0.1667, 0.3957], ["Si", 0.5, 0.5, 0.3957], ["Si", 0.6667, 0.8333, 0.3957], ["Si", 0.5, 1.0, 0.3957], ["Si", 0.6667, 0.3333, 0.3957], ["Si", 0.8333, 0.6667, 0.3957], ["Si", 0.8333, 0.1667, 0.3957], ["C", 0.1667, 0.6667, 0.3813], ["C", 0.3333, 0.0, 0.3813], ["C", 0.1667, 0.1667, 0.3813], ["C", 0.3333, 0.5, 0.3813], ["C", 0.5, 0.8333, 0.3813], ["C", 0.5, 0.3333, 0.3813], ["C", 0.6667, 0.6667, 0.3813], ["C", 0.8333, 0.0, 0.3813], ["C", 0.6667, 0.1667, 0.3813], ["C", 0.8333, 0.5, 0.3813], ["C", 0.0, 0.8333, 0.3813], ["C", 0.0, 0.3333, 0.3813], ["H", 0.1667, 0.6667, 0.3569], ["H", 0.3333, 0.0, 0.3569], ["H", 0.1667, 0.1667, 0.3569], ["H", 0.3333, 0.5, 0.3569], ["H", 0.5, 0.8333, 0.3569], ["H", 0.5, 0.3333, 0.3569], ["H", 0.6667, 0.6667, 0.3569], ["H", 0.8333, 0.0, 0.3569], ["H", 0.6667, 0.1667, 0.3569], ["H", 0.8333, 0.5, 0.3569], ["H", 0.0, 0.8333, 0.3569], ["H", 0.0, 0.3333, 0.3569], ["Si", 0.0023, 0.4962, 0.0016], ["Si", 0.1662, 0.832, 0.0004], ["Si", 0.9999, 0.9961, 0.0003], ["Si", 0.1663, 0.3314, 0.0002], ["Si", 0.3343, 0.663, 0.9991], ["Si", 0.3336, 0.1637, 0.9994], ["Si", 0.4984, 0.4944, 0.998], ["Si", 0.6666, 0.83, 0.0001], ["Si", 0.498, 0.9965, 0.0004], ["Si", 0.6646, 0.3311, 0.9986], ["Si", 0.8292, 0.661, 0.9997], ["Si", 0.8299, 0.1621, 0.0009], ["C", 0.1685, 0.666, 0.0142], ["C", 0.3323, 0.9976, 0.0143], ["C", 0.1663, 0.1642, 0.0136], ["C", 0.3332, 0.4964, 0.0136], ["C", 0.5, 0.8302, 0.0139], ["C", 0.4987, 0.3301, 0.0138], ["C", 0.6637, 0.6624, 0.0137], ["C", 0.8335, 0.9969, 0.0144], ["C", 0.6651, 0.1651, 0.0139], ["C", 0.8333, 0.4965, 0.0139], ["C", 0.9978, 0.8295, 0.0142], ["C", 0.9987, 0.3285, 0.0146], ["Si", 0.1674, 0.6671, 0.0574], ["Si", 0.3332, 0.9996, 0.0574], ["Si", 0.1667, 0.1664, 0.0572], ["Si", 0.3337, 0.4993, 0.057], ["Si", 0.4998, 0.8324, 0.0572], ["Si", 0.4996, 0.3327, 0.057], ["Si", 0.6657, 0.6656, 0.0571], ["Si", 0.8334, 0.9992, 0.0576], ["Si", 0.6663, 0.1668, 0.0572], ["Si", 0.8329, 0.4993, 0.0572], ["Si", 0.9992, 0.8325, 0.0574], ["Si", 0.9996, 0.3323, 0.0577], ["C", 0.1667, 0.5, 0.0717], ["C", 0.3333, 0.8333, 0.0717], ["C", 0.1667, 1.0, 0.0717], ["C", 0.3333, 0.3333, 0.0717], ["C", 0.5, 0.6667, 0.0717], ["C", 0.5, 0.1667, 0.0717], ["C", 0.6667, 0.5, 0.0717], ["C", 0.8333, 0.8333, 0.0717], ["C", 0.6667, 1.0, 0.0717], ["C", 0.8333, 0.3333, 0.0717], ["C", 0.0, 0.6667, 0.0717], ["C", 0.0, 0.1667, 0.0717], ["Si", 0.1667, 0.5, 0.115], ["Si", 0.3333, 0.8333, 0.115], ["Si", 0.1667, 1.0, 0.115], ["Si", 0.3333, 0.3333, 0.115], ["Si", 0.5, 0.6667, 0.115], ["Si", 0.5, 0.1667, 0.115], ["Si", 0.6667, 0.5, 0.115], ["Si", 0.8333, 0.8333, 0.115], ["Si", 0.6667, 1.0, 0.115], ["Si", 0.8333, 0.3333, 0.115], ["Si", 0.0, 0.6667, 0.115], ["Si", 0.0, 0.1667, 0.115], ["C", 0.1667, 0.6667, 0.1294], ["C", 0.3333, 0.0, 0.1294], ["C", 0.1667, 0.1667, 0.1294], ["C", 0.3333, 0.5, 0.1294], ["C", 0.5, 0.8333, 0.1294], ["C", 0.5, 0.3333, 0.1294], ["C", 0.6667, 0.6667, 0.1294], ["C", 0.8333, 0.0, 0.1294], ["C", 0.6667, 0.1667, 0.1294], ["C", 0.8333, 0.5, 0.1294], ["C", 0.0, 0.8333, 0.1294], ["C", 0.0, 0.3333, 0.1294], ["Si", 0.1667, 0.6667, 0.1724], ["Si", 0.3333, 0.0, 0.1724], ["Si", 0.1667, 0.1667, 0.1724], ["Si", 0.3333, 0.5, 0.1724], ["Si", 0.5, 0.8333, 0.1724], ["Si", 0.5, 0.3333, 0.1724], ["Si", 0.6667, 0.6667, 0.1724], ["Si", 0.8333, 0.0, 0.1724], ["Si", 0.6667, 0.1667, 0.1724], ["Si", 0.8333, 0.5, 0.1724], ["Si", 0.0, 0.8333, 0.1724], ["Si", 0.0, 0.3333, 0.1724], ["C", 1.0, 0.5, 0.1867], ["C", 0.1667, 0.8333, 0.1867], ["C", 0.0, 0.0, 0.1867], ["C", 0.1667, 0.3333, 0.1867], ["C", 0.3333, 0.6667, 0.1867], ["C", 0.3333, 0.1667, 0.1867], ["C", 0.5, 0.5, 0.1867], ["C", 0.6667, 0.8333, 0.1867], ["C", 0.5, 1.0, 0.1867], ["C", 0.6667, 0.3333, 0.1867], ["C", 0.8333, 0.6667, 0.1867], ["C", 0.8333, 0.1667, 0.1867], ["Si", 1.0, 0.5, 0.2299], ["Si", 0.1667, 0.8333, 0.2299], ["Si", 0.0, 0.0, 0.2299], ["Si", 0.1667, 0.3333, 0.2299], ["Si", 0.3333, 0.6667, 0.2299], ["Si", 0.3333, 0.1667, 0.2299], ["Si", 0.5, 0.5, 0.2299], ["Si", 0.6667, 0.8333, 0.2299], ["Si", 0.5, 1.0, 0.2299], ["Si", 0.6667, 0.3333, 0.2299], ["Si", 0.8333, 0.6667, 0.2299], ["Si", 0.8333, 0.1667, 0.2299], ["C", 0.1667, 0.6667, 0.2443], ["C", 0.3333, 0.0, 0.2443], ["C", 0.1667, 0.1667, 0.2443], ["C", 0.3333, 0.5, 0.2443], ["C", 0.5, 0.8333, 0.2443], ["C", 0.5, 0.3333, 0.2443], ["C", 0.6667, 0.6667, 0.2443], ["C", 0.8333, 0.0, 0.2443], ["C", 0.6667, 0.1667, 0.2443], ["C", 0.8333, 0.5, 0.2443], ["C", 0.0, 0.8333, 0.2443], ["C", 0.0, 0.3333, 0.2443], ["H", 0.1667, 0.6667, 0.2687], ["H", 0.3333, 0.0, 0.2687], ["H", 0.1667, 0.1667, 0.2687], ["H", 0.3333, 0.5, 0.2687], ["H", 0.5, 0.8333, 0.2687], ["H", 0.5, 0.3333, 0.2687], ["H", 0.6667, 0.6667, 0.2687], ["H", 0.8333, 0.0, 0.2687], ["H", 0.6667, 0.1667, 0.2687], ["H", 0.8333, 0.5, 0.2687], ["H", 0.0, 0.8333, 0.2687], ["H", 0.0, 0.3333, 0.2687], ["O", 0.0014, 0.9945, 0.9616], ["O", 0.1346, 0.1412, 0.9065], ["Hf", 0.9917, 0.1679, 0.9351], ["O", 0.8635, 0.0795, 0.7319], ["O", 0.2963, 0.2954, 0.8427], ["O", 0.5277, 0.8542, 0.899], ["Zr", 0.7125, 0.8686, 0.7578], ["O", 0.425, 0.1139, 0.8436], ["Zr", 0.6331, 0.4628, 0.9296], ["O", 0.4281, 0.0968, 0.783], ["O", 0.6691, 0.0376, 0.7758], ["O", 0.3185, 0.8336, 0.8471], ["O", 0.0996, 0.8883, 0.843], ["Zr", 0.3458, 0.0181, 0.6899], ["O", 0.9717, 0.0846, 0.8417], ["O", 0.0275, 0.9359, 0.7295], ["O", 0.3594, 0.676, 0.6646], ["O", 0.6809, 0.1507, 0.9035], ["N", 0.2746, 0.8786, 0.7276], ["O", 0.7765, 0.4709, 0.8267], ["O", 0.3339, 0.6503, 0.9621], ["O", 0.9866, 0.6239, 0.7831], ["O", 0.6603, 0.3394, 0.9614], ["Zr", 0.0203, 0.4868, 0.8133], ["Hf", 0.6189, 0.7593, 0.8678], ["O", 0.3619, 0.2012, 0.7184], ["O", 0.261, 0.255, 0.775], ["N", 0.6164, 0.9262, 0.8404], ["O", 0.5026, 0.4857, 0.9607], ["O", 0.6668, 0.6659, 0.9074], ["Zr", 0.207, 0.0119, 0.9296], ["O", 0.8996, 0.0228, 0.7868], ["O", 0.7938, 0.7492, 0.785], ["Hf", 0.8549, 0.3471, 0.883], ["O", 0.1138, 0.9554, 0.7854], ["O", 0.5004, 0.9928, 0.9633], ["O", 0.4808, 0.6149, 0.8391], ["O", 0.8265, 0.1757, 0.6607], ["Hf", 0.9642, 0.1791, 0.69], ["O", 0.1565, 0.326, 0.6634], ["O", 0.1766, 0.8691, 0.6643], ["O", 0.5722, 0.3726, 0.8864], ["N", 0.9812, 0.0121, 0.668], ["Zr", 0.3999, 0.7315, 0.8161], ["Zr", 0.8143, 0.1294, 0.8192], ["Zr", 0.0866, 0.7927, 0.7498], ["Zr", 0.5268, 0.0172, 0.8687], ["O", 0.0127, 0.8175, 0.9111], ["O", 0.2941, 0.8213, 0.7884], ["O", 0.5451, 0.8533, 0.7244], ["O", 0.1554, 0.8329, 0.9625], ["O", 0.1555, 0.3292, 0.962], ["Hf", 0.3442, 0.414, 0.8065], ["O", 0.6857, 0.3563, 0.6639], ["N", 0.8243, 0.657, 0.96], ["N", 0.8888, 0.3011, 0.7888], ["O", 0.0072, 0.5101, 0.6617], ["Hf", 0.278, 0.969, 0.8143], ["O", 0.8389, 0.6557, 0.6626], ["O", 0.9711, 0.3143, 0.8477], ["O", 0.0199, 0.573, 0.8577], ["O", 0.2873, 0.4607, 0.8933], ["O", 0.7946, 0.7778, 0.8505], ["Hf", 0.7579, 0.5438, 0.7868], ["O", 0.8958, 0.3366, 0.7128], ["Hf", 0.323, 0.3377, 0.6923], ["O", 0.6794, 0.8398, 0.9621], ["O", 0.5591, 0.1302, 0.7324], ["Hf", 0.0705, 0.1088, 0.7551], ["Hf", 0.9923, 0.6392, 0.9392], ["O", 0.4217, 0.5093, 0.719], ["Zr", 0.2116, 0.51, 0.9289], ["N", 0.0081, 0.3239, 0.9071], ["Hf", 0.9383, 0.9017, 0.8208], ["Zr", 0.14, 0.7696, 0.8751], ["Zr", 0.4777, 0.2636, 0.7572], ["Hf", 0.8587, 0.4794, 0.6898], ["O", 0.0189, 0.4996, 0.964], ["O", 0.7057, 0.3925, 0.7526], ["O", 0.9389, 0.6649, 0.717], ["Zr", 0.6363, 0.9878, 0.9338], ["O", 0.3124, 0.9663, 0.8995], ["O", 0.8259, 0.9906, 0.9138], ["O", 0.8398, 0.4928, 0.911], ["O", 0.8258, 0.1492, 0.9631], ["O", 0.6949, 0.2175, 0.8483], ["Hf", 0.7744, 0.2263, 0.7488], ["Zr", 0.1324, 0.2767, 0.8706], ["O", 0.4843, 0.4971, 0.6633], ["O", 0.7211, 0.7566, 0.7205], ["Zr", 0.5691, 0.3325, 0.8424], ["O", 0.4899, 0.0088, 0.6634], ["N", 0.2274, 0.5246, 0.8085], ["Zr", 0.5125, 0.6935, 0.694], ["O", 0.3338, 0.1799, 0.6622], ["O", 0.1383, 0.2495, 0.7199], ["O", 0.3247, 0.1504, 0.9619], ["Hf", 0.8883, 0.8197, 0.6921], ["O", 0.1564, 0.6548, 0.9119], ["Hf", 0.4536, 0.9299, 0.754], ["O", 0.5138, 0.762, 0.7785], ["O", 0.6811, 0.8135, 0.6636], ["N", 0.5364, 0.4158, 0.7972], ["Hf", 0.8246, 0.8142, 0.932]]}, "definitions": "The barrier for holes is the channel's valence edge less the insulator's, and that for electrons is the insulator's conduction edge less the channel's. By our own rule, the glass's valence edge passes over one filled level for every 20 anions, which in oxides usually puts it 0.2 to 0.7 eV under the highest, and with nitrogen can put it further. Its conduction edge passes over up to as many empty levels that are spread over fewer than ten atoms.", "run_times": ["r²SCAN and HSE06 on the channel's crystal (8 atoms): 8 s on 16 vCPUs (Intel Xeon).", "melt, quench and vibrations of the glass with PET-MAD, 6 runs (99 atoms): 913 to 2,389 s each on 4 vCPUs (AMD EPYC, Intel Xeon).", "r²SCAN relaxation of the glass in the DFT code, 6 runs (99 atoms): 178 to 610 s each on 16 vCPUs (Intel Xeon).", "levels of the glass in the DFT code, once with HSE06 and twice with dielectric-dependent PBE0, 6 runs (99 atoms): 324 to 1,142 s each on 16 vCPUs (AMD EPYC, Intel Xeon).", "melt and quench of the insulator on the channel with PET-MAD, 10 runs (272 atoms): 1,339 to 4,068 s each on 16 vCPUs (AMD EPYC).", "r²SCAN relaxation of the stack in the DFT code, 10 runs (368 atoms): 256 to 518 s each on 16 vCPUs (Intel Xeon)."]}